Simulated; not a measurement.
{"defect": "C in place of Si (an antisite)", "place": "0.7 Å into the 4H-SiC from interface 1, the Si face, (0001), of 4H-SiC under nitrided SiO₂", "stack": "nitrided SiO₂ on the polar faces of 4H-SiC", "series": ["C on the Si site of 4H-SiC in a stack of nitrided SiO₂ on the polar faces of 4H-SiC, by its depth at interface 1, the Si face, (0001), of 4H-SiC under nitrided SiO₂"], "model": "The clean cell has 283 atoms and is 11.1 × 11.1 Å in the plane. It repeats 15 Å of 4H-SiC and 12 Å of amorphous SiO₂, with no vacuum. In the plane the 4H-SiC has r²SCAN's lattice constant (a = 3.078 Å). The film is one small, fully bonded network of about 2.3 g/cm³, which stands in for the glass. It has five N atoms near interface 1, but its band edges and permittivity are taken as the pure oxide's. Interface 1 has six Si–O and five Si–N bonds to the film, with one C adatom on three Si. Interface 2 has three C–Si and three C–O bonds to the film, with eight threefold N atoms in place of C. The cell is one of 48 networks that were annealed by switching bonds under a model of springs, with three H atoms on chosen sorts of site. The learned potential PET-MAD relaxed the lowest, and r²SCAN chose among eight for a low energy, a clean gap, a small field in the channel and a usual density. The cell was aged until 47 anneals and pushes with PET-MAD proposed nothing that r²SCAN put 0.01 eV lower. r²SCAN then relaxed its atoms and its period. A real interface has many local structures, and this is only one.", "method": "Plane-wave PAW DFT in our DFT code, with waves that fade out about a cutoff of 510 eV and end at 561, the one k-point (¼, ¼, ¼) and 0.01 eV of Gaussian smearing. The meta-GGA r²SCAN and the screened hybrid HSE06 each relaxed all the atoms, at a fixed lattice. The learned potential PET-MAD, which knows no charge, relaxed 54 starts near this site and proposed 15 forms. Rough neutral single points, and then the relaxed states' orbitals, suggested which charges could be stable with the Fermi level between about -1.6 and 4.7 eV on HSE06's scale below. No charge past ±4 was tried, nor past ±2 in a cell that differs from the clean one only by an O atom or an added H. r²SCAN relaxed the likeliest forms, and some that were built by rule, with the charge +2, +1, 0, −1 or −2. In each charge that it held, it also relaxed any new form among the lowest two that another learned potential found from those forms and 32 or more distortions. That search had two rounds, whose starts and forms are counted together, repeats included. The second had more and other distortions, and handed up to twice as many forms to r²SCAN. In the end, in the model of the images, one Gaussian and its dipole were replaced, unless that gave a lower energy, by three Gaussian charges of either sign, at the defect's centre and 4 Å above and below it, which add up to its own and are fitted to the far atoms' potential. The forms were then ranked again. HSE06 relaxed the lowest of them and further starts, with the charge +2, +1, 0, −1 or −2. Each charge's lowest state was then solved again, in every functional, with a free spin and a search for lower electronic states. A charge counts only if it stays at the defect. Its periodic images are removed by this study's own solution of Komsa and Pasquarello's model, with a Gaussian charge and a fitted dipole between layers of calculated permittivity, lined up at the far atoms. As a check, HSE06 relaxed each state again in a cell of twice the area, without that search. A layer's band edges are calculated apart, in the same functional on a k-mesh, and lined up by the potential at its inner atoms. They are the bulk material's, and lack a thin layer's confinement, though a monolayer's are those of the lone sheet. A crystal's have r²SCAN's shift from spin–orbit coupling, which nothing else has, and a glass's lie in the tails of its bands. No energy has vibrations or temperature.", "known_errors": "Against 10 measured levels of dangling bonds at Si and SiC under SiO₂, HSE06 was 0.58 eV off on average (28% of the gap). That failed our check, as it did no better between like cases than predicting no change. On Si its +1/0 levels were on average 0.31 eV too low (28%), and its 0/−1 levels 0.13 eV too high (12%). On SiC those of a C adatom over a second-layer C, which may not be the measured centre, were 2.01 eV too high (62%). On the hollow site, which was tried afterwards, its +1/0 level was 0.43 eV too low (13%), and its 0/−1 level 0.92 eV too high (28%). Against 46 measured levels of main-group defects in bulk crystals, placed in the middle of such stacks' channels, HSE06 gave a value for 43, and was 0.13 eV off on average (7% of the gap). That missed our marks, but beat predicting no change between like cases. Against 24 measured levels of transition metals placed likewise, HSE06 was 0.18 eV off on average (13% of the gap). That passed our check. Against 9 measured levels in insulators, which are less surely assigned, HSE06 gave a value for 7, and was 0.54 eV off on average (8% of the insulator's calculated gap), mostly too low. That missed our marks, but beat predicting no change between like cases. Against 36 measured valence offsets at insulators, HSE06 was 0.73 eV off on average (36% of their size), mostly too low. That missed our marks, but beat predicting no change between like cases. HSE06's isotropic hyperfine couplings were a median of 22% from 9 measured ones. That missed our marks, but beat predicting no change between like cases. A 4×4 k-mesh moved r²SCAN's formation energies of seven defects by up to 0.03 eV (about 1%) in a stack on Si that is 12 Å wide, and a Si vacancy's by 0.18 eV (about 5%) in one of 11 Å. The search for forms had one round unless the method says two, and it can miss a lower one, above all in a glass. After one round, a harder search put some charge over 0.1 eV lower in r²SCAN in 18 of 70 random defects, by 0.55 eV on average (19% of those formation energies) and up to 1.3. After two, a third round did so in 8 of 50 others, by 0.47 eV on average (23% of those formation energies) and up to 1.0. A state with fewer than two unpaired electrons had our DFT code's light search for lower electronic states, and its standard one lowered none of 180 such states. In 139 defects, VASP's r²SCAN levels on the same structures differed by 0.02 eV on average (0.8% of the first layer's HSE06 gap).", "notes": ["At a level outside the gap of 4H-SiC, one of the two charges would in time give its carrier to those bands. It stays at the defect here, since this thin cell's gap is wider or its own atoms hold it."], "conventions": "Edges, levels and orbitals count from each functional's own valence edge of 4H-SiC, where that layer comes nearest to the defect. A formation energy has the Fermi level there, and exchanges atoms with graphite and Si. A solid element has its r²SCAN structure, a dense k-mesh, and no spin unless it's Cr, Mn, Fe, Co or Ni. Atoms keep their numbers in the clean stack. The near atoms' places count from the defect's centre, with z across the layers. Each is at its periodic image nearest that, so a bond may cross the cell's edge. An IAO charge is an atom's charge in our DFT code's intrinsic atomic orbitals. A distortion includes any shift of whole layers against each other, which so small a cell can exaggerate.", "the_site_in_the_clean_stack_in_HSE06": {"atoms": [{"atom": "Si172", "bonds_angstrom": ["N 1.773", "C 1.884", "C 1.905", "C 1.908"], "bond_angles_degrees": [103.6, 108.1, 108.3, 108.9, 110.3, 117.3], "iao_charge": 1.17}]}, "band_edges_eV": {"HSE06": {"4H-SiC": {"valence": 0.0, "conduction": 3.13}, "amorphous SiO₂": {"valence": -2.55, "conduction": 4.92}}, "HISS": {"4H-SiC": {"valence": 0.0, "conduction": 3.67}, "amorphous SiO₂": {"valence": -2.93, "conduction": 5.61}}, "TASK": {"4H-SiC": {"valence": 0.0, "conduction": 2.96}, "amorphous SiO₂": {"valence": -2.39, "conduction": 6.11}}, "r²SCAN": {"4H-SiC": {"valence": 0.0, "conduction": 2.6}, "amorphous SiO₂": {"valence": -2.12, "conduction": 4.24}}, "G₀W₀ from HSE06, in the bulk crystal, on HSE06's scale, with no like correction to the defect's levels": {"known_error": "G₀W₀'s edges aren't shown to be better than the hybrids'. It has no vertex terms or vibrations, its gap of Si is 1.41 eV, or 26% over the 1.12 measured at room temperature, and a start from r²SCAN made seven crystals' gaps 6 to 15% narrower.", "4H-SiC": {"valence": -0.68, "conduction": 3.01}}}, "lowest held charges as the Fermi level rises through the gap of 4H-SiC": {"HSE06": ["+1", "0"], "HISS": ["+1", "0", "−1"], "TASK": ["+1", "0", "−1", "−2"], "r²SCAN": ["+1", "0", "−1"]}, "charge_transition_levels": [{"charges": "+2/+1", "eV": {"HSE06": -0.46, "HISS": -0.43, "TASK": -0.78}, "against 4H-SiC": {"under the valence edge": ["HSE06", "HISS", "TASK"]}, "in_HSE06": {"both_charges_can_be_the_lowest": true, "mass_weighted_distortion_angstrom_root_u": 1.0, "from the edges of 4H-SiC, eV": {"over_valence": -0.46, "under_conduction": 3.59}, "from the edges of amorphous SiO₂, eV": {"over_valence": 2.09, "under_conduction": 5.38}, "at the fixed atoms of charge +2": {"vertical_level_eV": -0.02, "relaxation_energy_eV": 0.44}, "eV in a cell of twice the area": -0.41}}, {"charges": "+1/0", "eV": {"HSE06": 0.34, "HISS": 0.78, "TASK": 0.02, "r²SCAN": 0.07}, "against 4H-SiC": {"in the gap": ["HSE06", "HISS", "TASK", "r²SCAN"]}, "in_HSE06": {"both_charges_can_be_the_lowest": true, "note": "The two charges differ in their bonds, so the distortion and any relaxation energy include that rebonding, which may have a barrier.", "from the edges of 4H-SiC, eV": {"over_valence": 0.34, "under_conduction": 2.8}, "from the edges of amorphous SiO₂, eV": {"over_valence": 2.89, "under_conduction": 4.58}, "at the fixed atoms of charge +1": {"vertical_level_eV": 1.61, "relaxation_energy_eV": 1.28}, "eV in a cell of twice the area": 0.37}}, {"charges": "0/−1", "eV": {"HSE06": 3.22, "HISS": 3.62, "TASK": 2.41, "r²SCAN": 2.57}, "against 4H-SiC": {"over the conduction edge": ["HSE06"], "in the gap": ["HISS", "TASK", "r²SCAN"]}, "in_HSE06": {"both_charges_can_be_the_lowest": true, "mass_weighted_distortion_angstrom_root_u": 7.0, "note": "The two charges differ in their bonds, so the distortion and any relaxation energy include that rebonding, which may have a barrier.", "from the edges of 4H-SiC, eV": {"over_valence": 3.22, "under_conduction": -0.09}, "from the edges of amorphous SiO₂, eV": {"over_valence": 5.78, "under_conduction": 1.7}, "at the fixed atoms of charge −1": {"vertical_level_eV": 1.71, "relaxation_energy_eV": 1.52}, "eV in a cell of twice the area": 3.2}}, {"charges": "−1/−2", "eV": {"HSE06": 3.27, "HISS": 3.76, "TASK": 2.92, "r²SCAN": 2.93}, "against 4H-SiC": {"over the conduction edge": ["HSE06", "HISS", "r²SCAN"], "in the gap": ["TASK"]}, "in_HSE06": {"both_charges_can_be_the_lowest": true, "mass_weighted_distortion_angstrom_root_u": 1.3, "from the edges of 4H-SiC, eV": {"over_valence": 3.27, "under_conduction": -0.14}, "from the edges of amorphous SiO₂, eV": {"over_valence": 5.83, "under_conduction": 1.65}, "at the fixed atoms of charge −2": {"vertical_level_eV": 2.39, "relaxation_energy_eV": 0.89}, "eV in a cell of twice the area": 3.25}}], "U = E(q+1) + E(q−1) − 2E(q), in eV, by q": {"+1": {"HSE06": 0.8, "HISS": 1.21, "TASK": 0.8}, "0": {"HSE06": 2.89, "HISS": 2.84, "TASK": 2.39, "r²SCAN": 2.5}, "−1": {"HSE06": 0.05, "HISS": 0.15, "TASK": 0.51, "r²SCAN": 0.37}}, "charge_states": [{"charge": "+2", "formation_energy_eV": {"HSE06": 4.88, "HISS": 4.81}, "in_HSE06": {"net_spin_moment_mu_B": 0, "atoms": [{"atom": "C284", "bonds_angstrom": {"N185": 1.356, "C165": 1.529, "C156": 1.531}, "bond_angles_degrees": [115.9, 119.4, 122.6], "iao_charge": 0.26}], "new_bonds_angstrom": {"C156–C284": 1.53, "C165–C284": 1.53, "N185–C284": 1.36}, "largest_move_of_a_host_atom_angstrom": {"within 5 Å": 0.45, "beyond": 0.17}, "localised_orbitals": [{"eV": -0.08, "spin": "both", "filling": 0.0, "share_on_the_near_atoms": 0.54, "largest_shares": {"C151": 0.45, "C152": 0.1}}, {"eV": 2.03, "spin": "both", "filling": 0.0, "share_on_the_near_atoms": 0.79, "largest_shares": {"C284": 0.33, "N185": 0.14}}], "included_correction_for_periodic_images_eV": 0.41, "near_atoms_angstrom": {"C284": [-0.12, -0.56, 0.14], "N185": [-0.04, -0.48, 1.49], "C165": [-1.48, -0.42, -0.54], "C156": [1.1, -1.16, -0.57], "C151": [0.56, 2.22, -0.7], "Si195": [1.44, -1.31, 2.24], "Si174": [2.94, -0.69, -0.06], "Si150": [-1.62, -0.42, -2.52], "Si180": [-2.92, 0.85, 0.0], "Si141": [1.25, -1.18, -2.51], "Si179": [-2.15, -2.17, -0.05], "Si205": [-1.4, -0.93, 2.63], "Si171": [0.85, -3.03, 0.11], "Si136": [0.47, 1.82, -2.59], "Si167": [2.28, 2.33, 0.01], "O255": [2.79, -0.76, 1.56], "Si166": [-0.82, 3.29, -0.07]}}, "change of HSE06's formation energy in a cell of twice the area, eV": -0.1}, {"charge": "+1", "formation_energy_eV": {"HSE06": 4.42, "HISS": 4.37, "r²SCAN": 4.76}, "in_HSE06": {"net_spin_moment_mu_B": 1, "atoms": [{"atom": "C284", "bonds_angstrom": {"N185": 1.359, "C165": 1.529, "C156": 1.532}, "bond_angles_degrees": [115.5, 119.0, 122.8], "iao_charge": 0.27}, {"atom": "C151", "bonds_angstrom": {"Si167": 1.839, "Si166": 1.864, "Si136": 1.908}, "bond_angles_degrees": [109.7, 113.1, 117.7], "iao_charge": -0.83, "iao_charge_in_the_clean_stack": -1.03}], "new_bonds_angstrom": {"C156–C284": 1.53, "C165–C284": 1.53, "N185–C284": 1.36}, "largest_move_of_a_host_atom_angstrom": {"within 5 Å": 0.41, "beyond": 0.17}, "hirshfeld_spins": {"C151": 0.57}, "hyperfine_couplings_MHz": [{"atom": "C151", "isotope": "C-13", "isotropic": 101.1, "principal_values": [38.6, 39.2, 225.6]}, {"atom": "Si167", "isotope": "Si-29", "isotropic": 37.8, "principal_values": [34.7, 38.2, 40.5]}, {"atom": "Si166", "isotope": "Si-29", "isotropic": 32.3, "principal_values": [30.4, 31.6, 34.9]}, {"atom": "C154", "isotope": "C-13", "isotropic": 20.8, "principal_values": [15.4, 15.5, 31.5]}], "localised_orbitals": [{"eV": 1.47, "spin": "down", "filling": 0.0, "share_on_the_near_atoms": 0.68, "largest_shares": {"C151": 0.42, "C284": 0.08}}, {"eV": 2.49, "spin": "up", "filling": 0.0, "share_on_the_near_atoms": 0.8, "largest_shares": {"C284": 0.34, "N185": 0.14}}, {"eV": 2.67, "spin": "down", "filling": 0.0, "share_on_the_near_atoms": 0.71, "largest_shares": {"C284": 0.27, "C151": 0.11, "N185": 0.1}}], "included_correction_for_periodic_images_eV": 0.13, "near_atoms_angstrom": {"C284": [-0.12, -0.55, 0.13], "N185": [-0.04, -0.48, 1.49], "C165": [-1.48, -0.43, -0.54], "C156": [1.1, -1.17, -0.56], "C151": [0.54, 2.06, -0.64], "Si195": [1.43, -1.31, 2.23], "Si174": [2.94, -0.68, -0.06], "Si150": [-1.62, -0.41, -2.51], "Si180": [-2.91, 0.86, 0.0], "Si141": [1.25, -1.17, -2.51], "Si179": [-2.14, -2.17, -0.05], "Si205": [-1.4, -0.94, 2.62], "Si171": [0.85, -3.03, 0.1], "Si136": [0.48, 1.83, -2.53], "Si167": [2.25, 2.31, 0.0], "O255": [2.79, -0.77, 1.56], "Si166": [-0.77, 3.28, -0.11]}}, "change of HSE06's formation energy in a cell of twice the area, eV": -0.05, "higher_forms_without_the_electronic_search": {"r²SCAN": [{"eV_higher": 0.6, "net_spin_moment_mu_B": 1, "new_bonds_angstrom": {"C151–C284": 1.56, "C165–C284": 1.53, "N185–C284": 1.41}}, {"eV_higher": 0.91, "net_spin_moment_mu_B": 1, "new_bonds_angstrom": {"C151–C284": 1.55, "C156–C284": 1.55, "C165–C284": 1.53}}, {"eV_higher": 2.41, "net_spin_moment_mu_B": 1, "new_bonds_angstrom": {"C156–N185": 1.53, "C165–C284": 1.5, "N185–C284": 1.31, "Si205–C284": 2.06}, "broken_bonds_angstrom": {"N185–Si205": 2.86}}]}}, {"charge": "0", "formation_energy_eV": {"HSE06": 4.75, "HISS": 5.15, "r²SCAN": 4.83}, "in_HSE06": {"net_spin_moment_mu_B": 0, "atoms": [{"atom": "C284", "bonds_angstrom": {"N185": 1.535, "C165": 1.64, "C156": 1.675, "C151": 1.725}, "bond_angles_degrees": [105.1, 108.6, 109.1, 109.9, 110.9, 113.1], "iao_charge": 0.19}], "new_bonds_angstrom": {"C151–C284": 1.73, "C156–C284": 1.68, "C165–C284": 1.64, "N185–C284": 1.54}, "largest_move_of_a_host_atom_angstrom": {"within 5 Å": 0.36, "beyond": 0.18}, "included_correction_for_periodic_images_eV": 0.0, "near_atoms_angstrom": {"C284": [0.0, 0.0, 0.0], "N185": [0.0, -0.22, 1.52], "C165": [-1.49, -0.35, -0.58], "C156": [1.14, -1.08, -0.59], "C151": [0.42, 1.61, -0.46], "Si195": [1.39, -1.13, 2.18], "Si179": [-2.08, -2.09, -0.07], "Si205": [-1.32, -0.8, 2.55], "Si174": [2.95, -0.67, -0.09], "Si150": [-1.64, -0.4, -2.51], "Si141": [1.26, -1.17, -2.5], "Si171": [0.84, -2.92, 0.08], "Si180": [-2.93, 0.86, -0.04], "Si136": [0.46, 1.76, -2.47], "Si167": [2.18, 2.22, 0.03], "Si166": [-0.76, 3.17, -0.08], "O255": [2.8, -0.7, 1.53]}}, "change of HSE06's formation energy in a cell of twice the area, eV": -0.02}, {"charge": "−1", "formation_energy_eV": {"HSE06": 7.98, "HISS": 8.77, "r²SCAN": 7.4}, "in_HSE06": {"net_spin_moment_mu_B": 1, "atoms": [{"atom": "C284", "bonds_angstrom": {"C165": 1.569, "C156": 1.585, "C151": 1.586}, "bond_angles_degrees": [117.5, 120.1, 120.8], "iao_charge": 0.01}], "new_bonds_angstrom": {"C151–C284": 1.59, "C156–C284": 1.58, "C165–C284": 1.57}, "largest_move_of_a_host_atom_angstrom": {"within 5 Å": 0.48, "beyond": 0.28}, "hirshfeld_spins": {"C284": 0.48}, "hyperfine_couplings_MHz": [{"atom": "C284", "isotope": "C-13", "isotropic": 127.8, "principal_values": [62.4, 62.5, 258.5]}, {"atom": "Si141", "isotope": "Si-29", "isotropic": -66.0, "principal_values": [-72.4, -63.3, -62.1]}, {"atom": "Si150", "isotope": "Si-29", "isotropic": -61.5, "principal_values": [-68.7, -58.6, -57.3]}, {"atom": "Si136", "isotope": "Si-29", "isotropic": -60.9, "principal_values": [-67.5, -58.4, -56.9]}], "localised_orbitals": [{"eV": 1.9, "spin": "up", "filling": 1.0, "share_on_the_near_atoms": 0.8, "largest_shares": {"C284": 0.38, "N185": 0.07}}, {"eV": 3.82, "spin": "down", "filling": 0.0, "share_on_the_near_atoms": 0.61, "largest_shares": {"C284": 0.25, "Si136": 0.04, "Si150": 0.04}}], "included_correction_for_periodic_images_eV": 0.16, "near_atoms_angstrom": {"C284": [0.03, 0.12, -0.5], "C165": [-1.47, -0.3, -0.63], "C156": [1.13, -1.02, -0.64], "C151": [0.44, 1.65, -0.58], "N185": [0.07, -0.14, 2.28], "Si179": [-2.03, -2.03, 0.0], "Si171": [0.82, -2.86, 0.12], "Si174": [2.91, -0.65, -0.04], "Si195": [1.37, -1.15, 2.39], "Si180": [-2.89, 0.88, -0.03], "Si150": [-1.65, -0.38, -2.54], "Si141": [1.28, -1.15, -2.52], "Si167": [2.18, 2.24, 0.0], "Si136": [0.47, 1.8, -2.53], "O255": [2.73, -0.71, 1.57], "Si205": [-1.26, -0.91, 2.86], "Si166": [-0.74, 3.19, -0.12]}}, "change of HSE06's formation energy in a cell of twice the area, eV": -0.04, "higher_forms_without_the_electronic_search": {"r²SCAN": [{"eV_higher": 0.61, "net_spin_moment_mu_B": 1, "new_bonds_angstrom": {"C156–C284": 1.56, "C165–C284": 1.56, "N185–C284": 1.48}}, {"eV_higher": 0.68, "net_spin_moment_mu_B": 1, "new_bonds_angstrom": {"C151–C284": 1.58, "C165–C284": 1.56, "N185–C284": 1.48}}, {"eV_higher": 1.12, "net_spin_moment_mu_B": 1, "new_bonds_angstrom": {"C151–C284": 1.61, "C156–C284": 1.59, "N185–C284": 1.49}}]}}, {"charge": "−2", "formation_energy_eV": {"HSE06": 11.25, "HISS": 12.53, "r²SCAN": 10.33}, "in_HSE06": {"net_spin_moment_mu_B": 0, "atoms": [{"atom": "C284", "bonds_angstrom": {"C165": 1.601, "C156": 1.622, "C151": 1.623}, "bond_angles_degrees": [116.9, 119.4, 120.8], "iao_charge": -0.26}], "new_bonds_angstrom": {"C151–C284": 1.62, "C156–C284": 1.62, "C165–C284": 1.6}, "largest_move_of_a_host_atom_angstrom": {"within 5 Å": 0.52, "beyond": 0.31}, "localised_orbitals": [{"eV": 2.51, "spin": "both", "filling": 1.0, "share_on_the_near_atoms": 0.79, "largest_shares": {"C284": 0.35, "C151": 0.06, "C156": 0.05, "C165": 0.05}}], "included_correction_for_periodic_images_eV": 0.55, "near_atoms_angstrom": {"C284": [0.03, 0.13, -0.77], "C165": [-1.5, -0.3, -0.63], "C156": [1.14, -1.05, -0.64], "C151": [0.45, 1.69, -0.57], "N185": [0.08, -0.14, 2.33], "Si179": [-2.03, -2.02, 0.0], "Si171": [0.83, -2.84, 0.12], "Si174": [2.9, -0.65, -0.04], "Si195": [1.38, -1.15, 2.39], "Si150": [-1.61, -0.37, -2.51], "Si141": [1.25, -1.12, -2.49], "Si180": [-2.88, 0.88, -0.04], "Si136": [0.45, 1.71, -2.48], "Si167": [2.17, 2.25, 0.0], "O255": [2.74, -0.7, 1.58], "Si205": [-1.26, -0.92, 2.87], "Si166": [-0.73, 3.19, -0.12]}}, "change of HSE06's formation energy in a cell of twice the area, eV": -0.06, "higher_forms_without_the_electronic_search": {"r²SCAN": [{"eV_higher": 1.0, "net_spin_moment_mu_B": 0, "new_bonds_angstrom": {"C151–C284": 1.66, "C165–C284": 1.63, "Si180–C284": 2.11, "N185–C284": 1.53}}, {"eV_higher": 1.19, "net_spin_moment_mu_B": 0, "new_bonds_angstrom": {"Si150–C284": 1.93, "C156–C165": 1.54, "C165–N185": 1.49, "C165–C284": 1.55, "Si179–C284": 1.86, "Si180–C284": 1.94}, "broken_bonds_angstrom": {"Si150–C165": 3.02, "C165–Si179": 2.45, "C165–Si180": 3.11}}, {"eV_higher": 1.23, "net_spin_moment_mu_B": 0, "new_bonds_angstrom": {"C156–C284": 1.54, "C165–C284": 1.55, "N185–C284": 1.49}}]}}], "to_add_to_HSE06's_formation_energies_eV": {"with Si from 4H-SiC that is in equilibrium with the element C": -0.55, "with C from 4H-SiC that is in equilibrium with the element Si": 0.55}, "agreement_of_the_functionals": {"formation_energies_of_one_sign": "5 of 5"}, "run_times": ["r²SCAN relaxation in our DFT code, 26 runs (283 atoms): 42 to 527 s each on 16 vCPUs (AMD EPYC, Intel Xeon, Intel Xeon 6975P-C).", "search of the defect's forms with the learned potential PET-MAD, 2 runs (283 atoms): 481 to 684 s each on 16 vCPUs (AMD EPYC).", "r²SCAN single point with a search for lower states in our DFT code, 6 runs (283 atoms): 96 to 495 s each on 16 vCPUs (AMD EPYC, AMD EPYC 9755, Intel Xeon 6975P-C).", "r²SCAN rough single points on the proposed forms in our DFT code, 3 runs (283 atoms): 85 to 159 s each on 16 vCPUs (AMD EPYC, AMD EPYC 9755).", "relaxations with a learned potential, and not DFT, 9 runs (283 atoms): 7 to 12 s each on one shared H100.", "HSE06 relaxation in our DFT code (283 atoms): 272 s on 16 vCPUs (AMD EPYC).", "HSE06 single point with a search for lower states in our DFT code, 10 runs (283 atoms): 30 to 70 s each on one H100.", "HSE06 relaxation in our DFT code, 10 runs (283 to 566 atoms): 15 to 75 s each on one H100.", "HISS single point with a search for lower states in our DFT code, 5 runs (283 atoms): 46 to 137 s each on one H100.", "HISS single point with a search for lower states in our DFT code (283 atoms): 56 s on one H200.", "TASK single point with a search for lower states in our DFT code, 5 runs (283 atoms): 11 to 29 s each on one H100.", "TASK single point with a search for lower states in our DFT code (283 atoms): 86 s on 16 vCPUs (AMD EPYC).", "HSE06 relaxation in our DFT code (566 atoms): 36 s on one H200."]}